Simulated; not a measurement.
{"formula": "BaAg2GeTe3Se", "space_group": "P1", "property": "band gap under pressure", "method": {"name": "r²SCAN+rVV10, from cells of slightly less and more volume with the shape and atoms relaxed, at 0 K", "program": "dft", "known_error": "In our tests of r²SCAN on nine mostly stiff crystals without moments, the gap's dE/d ln V was on average 1.0 eV from the measured one and its dE/dP 7 meV per GPa, though a soft crystal's error per GPa can be many times that."}, "notes": ["The values leave out spin–orbit coupling.", "The remaining notes are on the crystal's structure and ground state.", "The ground state's two gaps alone don't show whether spin–orbit coupling has inverted the bands.", "r²SCAN+rVV10 puts Cu's and Ag's filled d levels too high, so such a compound's gap is typically 0.6 to 1.1 eV too narrow, and can close."], "values": {"gap_slope_with_pressure_meV_per_GPa": null, "gap_slope_with_log_volume_eV": null, "least_direct_gap_slope_with_log_volume_eV": null, "hydrostatic_bulk_modulus_GPa": null}, "structure": {"cell": {"a": 6.825, "b": 6.756, "c": 6.933, "alpha": 111.45, "beta": 115.03, "gamma": 101.36}, "sites": [["Ag", "1a", 0, 0, 0], ["Ag", "1a", 0.3755, 0.3842, 0.0703], ["Ba", "1a", 0.1557, 0.6787, 0.5018], ["Ge", "1a", 0.675, 0.1543, 0.5048], ["Te", "1a", 0.0327, 0.5321, 0.8976], ["Te", "1a", 0.3056, 0.2029, 0.4971], ["Te", "1a", 0.6387, 0.13, 0.1082], ["Se", "1a", 0.7021, 0.8171, 0.5259]], "relaxed_in": "r²SCAN+rVV10", "starting_structure": "a calculated one from the Open Quantum Materials Database"}, "ground_state": {"method": "r²SCAN+rVV10", "program": "dft", "energy_above_hull_meV_per_atom": 30, "band_gap_eV": 0.08, "band_gap_with_spin_orbit_eV": 0.05, "magnetic_order": "none"}, "notes_on_the_results": {"notes": ["Under pressure the structure rearranges, with atoms moving by up to 0.07 Å, so the numbers that follow may be far off, and don't count as results. With 1% less and more volume (steps of 0.01 in ln V), and the shape and atoms relaxed, the pressure changes by +0.26 and −0.26 GPa, which is a bulk modulus of 26.1 GPa. Each 1% of volume changes a by 0.41%, b by 0.26% and c by 0.34%, and the angles too. The r²SCAN+rVV10 gap falls under 0.05 eV, which counts as none, when squeezed, so no slope is given. From the squeezed cell to the stretched one, the conduction bands begin 0.045, 0.062 and 0.095 eV above the top of the valence bands."]}, "run_times": {"this_property": ["r²SCAN+rVV10 relaxation in a fixed cell, 11 runs (8 atoms, 180 k-points): from 22 s (1 step) to 70 s (7 steps) on 16 vCPUs (AMD EPYC), summing to 9.5 min.", "r²SCAN+rVV10 single point with band energies, 3 runs (8 atoms, bands at 264 k-points): from 25 s (100 k-points) to 26 s (120 k-points) on 16 vCPUs (AMD EPYC), summing to 77 s.", "Together these used 2.9 vCPU-hours."]}}